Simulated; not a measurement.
{"formula": "Na6CdCl8", "space_group": "Fm-3m", "property": "elastic stiffness", "method": {"name": "r²SCAN, from the stresses under strains of about 1% with the atoms relaxed, at 0 K", "program": "dft", "known_error": "In our tests of r²SCAN on semiconductors and insulators without moments, the bulk modulus was typically 6% from the measured one (167 crystals), and the shear modulus 4%, mostly too high (57)."}, "notes": ["The constants are the independent ones, in Voigt's notation.", "The first three moduli are a polycrystal's, as Hill's means of Reuss's and Voigt's bounds, and they give the sound speeds and the Debye temperature. The hydrostatic bulk modulus is a single crystal's, in the limit of zero pressure. The minimum conductivity is Cahill's estimate of what vibrations alone would carry in the same solid fully disordered, at high temperature, and isn't the crystal's.", "An elastically stable crystal can still have unstable vibrations.", "The remaining notes are on the crystal's structure and ground state.", "The gap of a halide in r²SCAN is typically 25 to 35% too narrow, by our tests."], "structure": {"cell": {"a": 11.217}, "sites": [["Na", "24d", 0, 0.25, 0.25], ["Cd", "4a", 0, 0, 0], ["Cl", "8c", 0.25, 0.25, 0.25], ["Cl", "24e", 0.2361, 0, 0]], "relaxed_in": "r²SCAN", "starting_structure": "a calculated one from the Materials Project"}, "values": {"bulk_modulus_GPa": 23.0, "shear_modulus_GPa": 14.2, "young_modulus_GPa": 35.3, "poisson_ratio": 0.24, "elastically_stable": true, "elastic_constants_GPa": {"C11": 47.3, "C12": 10.8, "C44": 12.0}, "density_g_per_cm3": 2.51, "hydrostatic_bulk_modulus_GPa": 23.0, "bulk_modulus_bounds_GPa": [23.0, 23.0], "shear_modulus_bounds_GPa": [13.9, 14.5], "universal_anisotropy_index": 0.23, "bulk_over_shear_modulus": 1.62, "young_moduli_along_x_y_z_GPa": [43.3, 43.3, 43.3], "linear_compressibilities_along_x_y_z_per_TPa": [14.5, 14.5, 14.5], "longitudinal_sound_speed_km_per_s": 4.08, "transverse_sound_speed_km_per_s": 2.38, "mean_sound_speed_km_per_s": 2.64, "debye_temperature_K": 274, "minimum_lattice_thermal_conductivity_W_per_m_K": 0.6}, "ground_state": {"method": "r²SCAN", "program": "dft", "energy_above_hull_meV_per_atom": 0, "magnetic_order": "none"}, "run_times": {"this_property": ["r²SCAN relaxation in a fixed cell for the elastic constants, 2 runs (15 atoms, 4×4×4 k-mesh, 3 steps): 9 to 10 s each on 16 vCPUs (AMD EPYC).", "r²SCAN relaxation in a fixed cell for the elastic constants (15 atoms, 4×4×4 k-mesh, 2 steps): 12 s on 4 vCPUs (AMD EPYC).", "Together these used 5.9 vCPU-minutes."]}}